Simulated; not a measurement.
{"formula": "La2CuSn2", "space_group": "C2/m", "property": "magnetic ground state among collinear orders", "method": {"name": "r²SCAN", "program": "dft", "known_error": "On metals with no moment on V to Ni or in an f shell in our tests, it told rightly whether a magnet has a net moment or is an antiferromagnet in 4 of 7, gave moments to 7 of 18 that have no magnetic order, and made weak magnets' moments several times too large. Its competing phases and elements may have used any of our builds. Put on one zero, their energies agreed within 0.13 meV per atom in nine of ten, but about one magnetic run in fifty ended in another state."}, "notes": ["The moments are spins alone, and a site's is that within a sphere whose radius is about 0.4 of its atom's shortest bond.", "A label such as La1 counts that element's sites, in the structure's order.", "The values with spin–orbit coupling rest on a further run, with no atom moved and the spins started along c. All the others leave it out.", "r²SCAN can give a metal moments that are too large, or that the real one lacks, and can choose the wrong order."], "caution": "Some of these results are doubtful; see the notes after them.", "values": {"magnetic_order": "antiferromagnetic", "kind_of_order_is_decided_in_this_method": false, "net_moment_μB_per_formula_unit": 0.0, "site_moments_μB": {"La1": [0.06, -0.06], "La2": [0.24, -0.24]}, "with_spin_orbit": {"sizes_of_spin_moments_μB": {"La": {"from": 0.06, "to": 0.24}}}, "without_it_on_the_same_k_points": {"sizes_of_spin_moments_μB": {"La": {"from": 0.06, "to": 0.24}}}, "list_of_orders": [{"order": "the ground state's order (spins opposed in none of the La2–La2 pairs at 3.82 Å and all at 8.47 Å)", "energy_meV_per_magnetic_atom": -1.9}, {"order": "parallel spins", "energy_meV_per_magnetic_atom": 0}, {"order": "spins opposed in all of the La2–La2 pairs at 8.47 Å (0.2 μB on only half of the La)", "energy_meV_per_magnetic_atom": 14.0}, {"order": "spins opposed in all of the La2–La2 pairs at 3.82 Å and all at 8.47 Å", "energy_meV_per_magnetic_atom": 33}]}, "structure": {"cell": {"a": 11.547, "b": 4.695, "c": 11.443, "beta": 118.57}, "sites": [["La", "4i", 0.0112, 0, 0.3337], ["La", "4i", 0.1879, 0, 0.1032], ["Cu", "4i", 0.2774, 0, 0.6465], ["Sn", "4i", 0.3476, 0, 0.4364], ["Sn", "4i", 0.4897, 0, 0.1256]], "relaxed_in": "r²SCAN", "starting_structure": "a calculated one from the Alexandria database"}, "ground_state": {"method": "r²SCAN", "program": "dft", "energy_above_hull_meV_per_atom": 37}, "notes_on_the_results": {"notes": ["By their coarse meshes of k-points, the list's energies can be several meV off.", "The magnetic order is undecided, since the lowest states are too close to rank with confidence. One of them has a net moment of 0.9 μB per formula unit, and the values are for another. Spins are parallel out to 7.78 Å, and opposed in all of the La2–La2 pairs at 8.47 Å and in none at 8.59 Å. The spins form (001) layers 2.1 to 8.0 Å apart, two up and two down.", "This is the lowest state found from 14 collinear starts. The list's distances and energies, per magnetic atom, are from rougher runs with fewer k-points, on the structure relaxed from parallel spins. With the full k-points, and relaxed only where that promised a gain, this state lies 0.6 meV per magnetic atom below parallel spins. Relaxing this order promised next to no gain, so its structure is the one to which the parallel start relaxed. The list leaves out further states, from +37 up. The atoms that count as magnetic here are half of the La."]}}